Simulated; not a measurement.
{"formula": "Ba2SrTeO6", "space_group": "Fm-3m", "property": "orbital make-up of the electronic states", "method": {"name": "r²SCAN, with Löwdin's projections of the states", "program": "our DFT code", "known_error": "In our tests on 61 crystals, our DFT code and VASP agreed within 0.05 eV on a centre and 1 point on a share nine times in ten, but another choice of orbitals often changes a share by 10 to 60% of itself, and typically moves a centre by 0.1 eV, or by 0.3 for an early metal's d and 0.7 for a metal's p."}, "notes": ["Our DFT code projects the states on free atoms' orbitals, made orthogonal by Löwdin's method, and our own script averages over energy, so counts and shares are approximate.", "A shell's centre is the mean energy of the middle 80% of its filled states, over all its element's atoms, and its marks are the means around their 10% and 90% points. Its count includes its share of the bonds, so a formally empty shell has one too.", "What a shell has below the lowest energy that is counted, as in the 2s bands of N, O and F, is left out, so its count can be short.", "Energies are from the valence-band top, and states are counted down to −12 eV, or −17 for Ba 5p and Te 5s. A shell may have gaps between its marks, so its centre is a mean and needn't be a level. Weight in a distant band can pull a mark far out, and the centre too.", "The shares of the highest filled and the lowest empty state are means over any states that are degenerate with them. Those within 0.3 eV can differ, since a flatter band nearby can outweigh that state.", "The empty d shells of Ba and Sr are projected on for the shares, and not for the counts.", "The d shells of Ba and Sr are wide enough to take in part of the neighbours' states, so their weight in the filled states can be too high.", "These states are calculated without spin–orbit coupling, which would split Ba 5p and Te 5p.", "The remaining notes are on the crystal's structure and ground state.", "The gap in r²SCAN is typically 20 to 30% too narrow, by our tests."], "caution": "Some of these results are doubtful; see the notes after them.", "structure": {"cell": {"a": 8.605}, "sites": [["Ba", "8c", 0.25, 0.25, 0.25], ["Sr", "4a", 0, 0, 0], ["Te", "4b", 0.5, 0.5, 0.5], ["O", "24e", 0.2761, 0, 0]], "relaxed_in": "r²SCAN", "starting_structure": "a calculated one from the Open Quantum Materials Database"}, "values": {"filled_shells": {"Ba 5p": {"electrons_per_atom": 5.9, "centre_eV": -11.05, "lower_mark_eV": -11.2, "upper_mark_eV": -10.9}, "Te 5s": {"electrons_per_atom": 0.7, "centre_eV": -8.39, "lower_mark_eV": -10.0, "upper_mark_eV": -8.2}, "Te 5p": {"electrons_per_atom": 1.2, "centre_eV": -4.55, "lower_mark_eV": -4.9, "upper_mark_eV": -4.3}, "O 2p": {"electrons_per_atom": 5.2, "centre_eV": -1.71, "lower_mark_eV": -4.6, "upper_mark_eV": -0.4}}, "shares_within_0.3_eV_of_the_valence_band_top_percent": {"O 2p": 97, "Ba 5d": 2, "the rest": 1}, "shares_within_0.3_eV_of_the_conduction_band_bottom_percent": {"O 2p": 30, "Te 5s": 21, "the rest": 49}, "shares_of_the_highest_filled_state_percent": {"O 2p": 99, "the rest": 1}, "shares_of_the_lowest_empty_state_percent": {"O 2p": 26, "Te 5s": 19, "the rest": 54}}, "ground_state": {"method": "r²SCAN", "program": "our DFT code", "energy_above_hull_meV_per_atom": 8, "magnetic_order": "none"}, "notes_on_the_results": {"notes": ["The highest energy at which Ba 5p holds most of the states is −10.87 eV, and the next band begins 2.10 eV above that.", "The rest of the states lies in shells that aren't named, such as most elements' outer s, or in no orbital, as between the atoms. At the conduction-band bottom it is so large that the named shells are a poor description. Most metals' empty p shells aren't projected on, so their neighbours' counts and shares take in part of that weight.", "The remaining notes are on the crystal's structure and ground state.", "The crystal lies 8 meV per atom above another structure of this formula, one from the Materials Project in space group R-3."]}, "run_times": {"this_property": ["Our DFT code, r²SCAN single point with density of states, 2 runs (10 atoms, 5×5×5 k-mesh, 11×11×11 k-mesh for the density of states): 6 s each on 16 vCPUs (AMD EPYC).", "Of these, the runs added for the analysis of the shells (methods run: r²SCAN) used 96 vCPU-seconds.", "Of these, the runs added for the analysis of the band edges (methods run: r²SCAN) used 96 vCPU-seconds.", "A calculation may also rest on runs that weren't added for it."]}}